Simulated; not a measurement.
{"formula": "Zr6Ir7Ga16", "space_group": "Fm-3m", "property": "electric field gradients and quadrupole couplings", "method": {"name": "r²SCAN", "program": "dft", "known_error": "These runs use's own PAW data, which differ from the ground state's."}, "notes": ["The gradients are for atoms at rest. Vzz is the tensor's principal value of largest size. A coupling is the size of eQVzz/h, for the isotope's tabulated quadrupole moment Q (Stone, IAEA, INDC(NDS)-0833, 2021). A site's number counts its element's sites in the structure's order.", "Spin–orbit coupling is left out, which can move the gradients at and beside Ir. In our tests it moved some heavy elements' by next to nothing, and Bi's in Bi₂Se₃ by over half."], "caution": "Some of these results are doubtful; see the notes after them.", "structure": {"cell": {"a": 12.337}, "sites": [["Zr", "24e", 0.3048, 0, 0], ["Ir", "4a", 0, 0, 0], ["Ir", "24d", 0, 0.25, 0.25], ["Ga", "32f", 0.1227, 0.1227, 0.1227], ["Ga", "32f", 0.3451, 0.3451, 0.3451]], "relaxed_in": "r²SCAN", "starting_structure": "a calculated one from the Materials Project"}, "values": {"sites": {"Zr": {"Vzz_1e21_V_per_m2": 7.83, "asymmetry": 0.0, "isotope": "91Zr", "quadrupole_coupling_size_MHz": 33.3, "highest_NQR_line_MHz": 10.0}, "Ir1": {"Vzz_1e21_V_per_m2": 0.0}, "Ir2": {"Vzz_1e21_V_per_m2": -16.1, "asymmetry": 0.18, "Vzz_axis": "along ⟨110⟩", "isotope": "191Ir", "quadrupole_coupling_size_MHz": 318, "highest_NQR_line_MHz": 160}, "Ga1": {"Vzz_1e21_V_per_m2": 1.48, "asymmetry": 0.0, "isotope": "69Ga", "quadrupole_coupling_size_MHz": 6.13, "highest_NQR_line_MHz": 3.06}, "Ga2": {"Vzz_1e21_V_per_m2": 6.64, "asymmetry": 0.0, "isotope": "69Ga", "quadrupole_coupling_size_MHz": 27.4, "highest_NQR_line_MHz": 13.7}}}, "ground_state": {"method": "r²SCAN", "program": "dft", "energy_above_hull_meV_per_atom": 54, "magnetic_order": "none"}, "notes_on_the_results": {"notes": ["By Löwdin's projections in the DFT code, Ir2's d orbitals hold 8.09 electrons, and dxy + dx²−y² − (dxz + dyz)/2 − dz² is −0.03, with z along the axis of Vzz. These counts move charge from anions to cations, so they compare only between sites with like neighbours, and to about 0.03 electron. A positive imbalance makes Vzz more positive, but uneven p orbitals, which aren't counted, often outweigh it.", "The gradient at Ir2 is less sure than the known error says.", "At Zr, Ga1 and Ga2, a coarser mesh of k-points may change the gradient by up to a quarter, or by 0.04 × 10²¹ V/m² where it is small."]}, "run_times": {"this_property": ["r²SCAN single point with electric field gradients (29 atoms, 6×6×6 k-mesh): 34 s on 4 vCPUs (Intel Xeon).", "r²SCAN single point with electric field gradients on a coarser k-mesh as a check (29 atoms, 5×5×5 k-mesh): 27 s on 4 vCPUs (Intel Xeon).", "r²SCAN single point (29 atoms, 6×6×6 k-mesh): 23 s on 16 vCPUs (AMD EPYC).", "Together these used 10 vCPU-minutes."]}}